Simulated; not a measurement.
{"formula": "Mg6CdZnO8", "space_group": "P4/mmm", "property": "point defect", "of": {"defect": "Li on Mg's site", "site": ["Mg", "1a", 0, 0, 0]}, "method": {"name": "HSE06 supercell at one k-point, with the atoms held where r²SCAN left them after a search in PBEsol, and corrected for its size", "program": "VASP 6.6.1, with our DFT code for the band gap and the permittivities, and pydefect 0.10.1 for the correction"}, "notes": ["Charges from +1 to −1 were calculated, in a supercell of 80 atoms whose images lie 9.6 Å apart. There, at one mean-value k-point, away from Γ, VASP relaxed twelve defect structures with PBEsol, and then, with r²SCAN, the best at each charge that the defect held. A relaxation stops, often at its first step in the second functional, once it is predicted to gain under 4 meV more in the first or 8 meV in the second, and that gain is counted. One that runs out of steps may have up to 50 meV left. The size correction (after Kumagai and Oba) uses a static permittivity of 12.9 to 15.3 by axis. Of three sites it is on the one that is lowest at a charge of −1, by 0.03 and 0.10 eV in PBEsol. Its other charges were started only there, and on another site its levels may differ.", "Only the nearest neighbours are listed, so longer bonds may be left out.", "The remaining notes are on the crystal's structure and ground state.", "The gap of an oxide of Zn, Cd, In or tetravalent Sn in r²SCAN is often half the real one."], "caution": "Some of these results are doubtful; see the notes after them.", "values": {"host_band_gap_eV": 2.96, "stable_charges": [0, -1], "transition_levels": [{"charges": "0/-1", "above_valence_band_eV": 0.04, "below_conduction_band_eV": 2.92, "kind": "shallow acceptor"}]}, "structure": {"cell": {"a": 4.32, "c": 8.57}, "sites": [["Mg", "1a", 0, 0, 0], ["Mg", "1b", 0, 0, 0.5], ["Mg", "4i", 0, 0.5, 0.2565], ["Cd", "1c", 0.5, 0.5, 0], ["Zn", "1d", 0.5, 0.5, 0.5], ["O", "2e", 0, 0.5, 0.5], ["O", "2f", 0, 0.5, 0], ["O", "2g", 0, 0, 0.25], ["O", "2h", 0.5, 0.5, 0.2651]], "relaxed_in": "r²SCAN", "starting_structure": "a calculated one from the Materials Project"}, "ground_state": {"method": "r²SCAN", "program": "our DFT code", "energy_above_hull_meV_per_atom": 79, "magnetic_order": "none"}, "notes_on_the_results": {"notes": ["VASP then ran HSE06 on two of the defect's structures and on the perfect cell, with the atoms held. Those are the states that were stable in r²SCAN or might become so, and the hybrid hasn't tested any other charge. The valence-band top is the perfect cell's highest level, moved by r²SCAN's step from its k-point to the true top, and the gap of 3.0 eV is HSE06's by our DFT code.", "As the Fermi level rises through the gap, the defect's charge goes from 0 to −1. (0/−1) is shallow: no deeper state of its hole was found, and a hydrogen-like model with a calculated band mass of 0.66 free-electron masses binds it by roughly 0.043 eV. No positive state was found to be stable in the gap.", "Counting from the valence-band top, the study from r²SCAN's energies, in the same gap, has (0/−1) shallow, about 0.043 eV from the valence-band top by a hydrogen-like model.", "At a charge of −1, it has 6 O at 2.17 to 2.29 Å, where Mg had 6 O at 2.15 Å.", "In HSE06 some of the charge is in a band at a charge of 0, so that state is left out.", "These further numbers aren't settled. A state at a charge of 0 isn't counted, since some of the charge is in a band. If it is counted, then by HSE06's own states, at 0 and −1, (0/−1) lies 0.03 eV above the valence-band top. The energy of so spread a hole depends on the cell. At its one k-point, the perfect crystal's highest filled level lies 0.37 eV below the valence-band top, and the hole gains up to 0.16 eV by exchange with itself.", "A shallow level's depth isn't the hybrid's own, since the model takes its mass and permittivity from the study in r²SCAN. HSE06 often makes so wide a gap too narrow, by a few tenths of an eV or, in the widest, by over 2 eV, so levels may lie further from one edge or both than is given, and one just inside the true gap may be missed.", "Another form of this crystal is 1 meV per atom lower, so this one may be unstable to a distortion that this supercell can't hold."], "on_the_method": {"known_error": "Only two deep acceptors' levels were checked, which were 0.06 and 0.13 eV deeper than measured."}}, "run_times": {"this_property": ["Our DFT code, r²SCAN single point (16 atoms, 64 k-points): 8 s on 4 vCPUs (Intel Xeon).", "Our DFT code, HSE06 single point (16 atoms, 64 k-points): 21 s on 16 vCPUs (Intel Xeon).", "Our DFT code, r²SCAN single point with band energies (16 atoms, 128 k-points, bands at 4 k-points): 10 s on 4 vCPUs (Intel Xeon).", "Our DFT code, r²SCAN DFPT Γ-point phonons, permittivity and Born charges with their ground state (16 atoms, 64 k-points, further k-points of its own for the field's response): 37 s on 16 vCPUs (AMD EPYC).", "pydefect, finite-size charge corrections, 13 runs: 2 to 3 s each on 4 vCPUs, summing to 29 s.", "Its runs, timed or not, include those on the perfect crystal, and the semilocal search for the defect's structures."]}}